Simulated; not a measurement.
{"formula": "SrZn3(CO3)4", "space_group": "R32", "property": "relaxed structure and formation energy", "method": {"name": "r²SCAN", "program": "dft", "known_error": "On oxides and halides in our tests, it missed measured formation enthalpies by 0.07 eV per atom and volumes by 1% on average. Its competing phases and elements may have used any of our builds. Put on one zero, their energies agreed within 0.13 meV per atom in nine of ten, but about one magnetic run in fifty ended in another state."}, "notes": ["The hull is built from a list of measured and predicted phases of these elements, in the same method. Most of those were relaxed by a learned potential and then loosely by DFT, which in a few left the potential's cell as it was.", "A label such as C1 counts that element's sites, in the structure's order.", "Our list of phases has no other structure of this formula, so none was compared.", "The gap in r²SCAN is typically 20 to 30% too narrow, by our tests."], "caution": "Some of these results are doubtful; see the notes after them.", "values": {"formation_energy_eV_per_atom": -1.767, "energy_above_hull_meV_per_atom": 29, "cohesive_energy_eV_per_atom": 5.3, "band_gap_eV": 4.59, "gap_is_direct": false, "least_direct_gap_eV": 4.77, "density_g_per_cm3": 4.12, "volume_Å3_per_atom": 10.55, "magnetic_order": "none", "dimensions_of_bonding": 3, "is_polar": false, "nearest_neighbours_Å": {"C–O": 1.28, "Zn–O": 2.03, "Sr–O": 2.47}, "neighbours": {"Sr": "6 O at 2.47 Å [SrO₆ trigonal prism; 6 more O at 3.19 Å]", "Zn": "6 O (2 at 2.03, 2 at 2.13 and 2 at 2.15 Å) [ZnO₆ octahedron, angles 77 to 99°]", "C1 and C2": "3 O at 1.28 to 1.30 Å", "O1 and O2": "1 C at 1.29 to 1.30 Å and 2 Zn at 2.13 to 2.15 Å", "O3": "1 C at 1.28 Å, 1 Zn at 2.03 Å (C–O–Zn 135°) and 1 Sr at 2.47 Å"}, "shortest_distances_of_other_pairs_Å": {"Zn–Zn": 3.36, "Sr–Zn": 3.85}, "lowest_mixture_of_other_formulas": [{"formula": "ZnCO3", "space_group": "R-3c", "share_of_atoms": 0.75, "formation_energy_eV_per_atom": -1.574, "structure_is_from": "the Materials Project"}, {"formula": "SrCO3", "space_group": "Pnma", "share_of_atoms": 0.25, "formation_energy_eV_per_atom": -2.464, "structure_is_from": "the Materials Project"}], "energy_above_that_mixture_meV_per_atom": 29}, "structure": {"cell": {"a": 9.602, "c": 7.932}, "sites": [["Sr", "3a", 0, 0, 0], ["Zn", "9d", 0.5419, 0, 0], ["C", "3b", 0, 0, 0.5], ["C", "9e", 0.4543, 0, 0.5], ["O", "9e", 0.5895, 0, 0.5], ["O", "9e", 0.8657, 0, 0.5], ["O", "18f", 0.0096, 0.2099, 0.1882]], "relaxed_in": "r²SCAN", "before_relaxation": {"source": "a calculated one from the Alexandria database", "space_group": "R32", "cell": {"a": 9.728, "c": 8.087}, "sites": [["Sr", "3a", 0, 0, 0], ["Zn", "9d", 0.5395, 0, 0], ["C", "3b", 0, 0, 0.5], ["C", "9e", 0.4562, 0, 0.5], ["O", "9e", 0.5909, 0, 0.5], ["O", "9e", 0.8661, 0, 0.5], ["O", "18f", 0.0073, 0.2077, 0.1875]]}}, "notes_on_the_results": {"notes": ["A learned potential took the relaxation's first steps, and DFT finished it. Its relaxation looked for no distortion of lower symmetry, except any that an order of spins or orbitals brings. A separate calculation of its harmonic phonons, in the same method, gave an imaginary mode. That may mean that the crystal would distort at 0 K. These values are for the structure as given.", "Through its 6 O, Sr shares corners with 6 Zn and 6 C. Through its 6 O, Zn shares edges with 2 Zn, and corners with 2 Sr and 6 C. Through its 3 O, C1 shares corners with 6 Zn. Through its 3 O, C2 shares corners with 2 Sr and 4 Zn.", "The formation energy is relative to fcc Sr (ferromagnetic in r²SCAN, unlike the real metal; the moments lower that metal by about 8 meV per Sr atom), hcp Zn, graphite and O₂ molecules.", "No moments survive from a start with parallel spins.", "The band gap is indirect, from the zone-boundary point k = (0, 1, 0.5) to a point near k = (0, 0, 0.72). The least direct gap lies at a point near k = (0, 0, 0.91). Here k is in the reciprocal axes of the conventional cell."]}, "run_times": {"relaxation_and_ground_state": ["The learned potential PET-MAD, first guess at the structure, which DFT may not use (20 atoms): 15 s on 4 vCPUs (AMD EPYC).", "r²SCAN single point, 2 runs (20 atoms): 19 s (54 k-points, spin-polarised) and 21 s (176 k-points) on 4 vCPUs (AMD EPYC).", "r²SCAN relaxation (20 atoms, 54 k-points, 5 steps): 18 s on 4 vCPUs (AMD EPYC).", "r²SCAN single point with band energies (20 atoms, 54 k-points, bands at 58 k-points): 11 s on 16 vCPUs (AMD EPYC).", "r²SCAN single point with band energies, 2 runs (20 atoms, 54 k-points): 13 s (bands at 7 k-points) and 15 s (bands at 18 k-points) on 4 vCPUs (AMD EPYC).", "Together these used 9.7 vCPU-minutes."]}}